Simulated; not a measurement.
{"material": "amorphous Y₀.₇Ti₀.₃O₁.₆₅ on 4H-SiC", "family": "amorphous insulators on GaN and silicon carbide", "design": {"channel": "4H-SiC", "host": "Y", "guest": "Ti", "share": 0.3, "nitrogen": 0}, "what": "one periodic stack of amorphous Y₀.₇Ti₀.₃O₁.₆₅ and 4H-SiC(0001), with two interfaces", "formula": "Ti11Y26C120H24O73Si120", "method": "Quenched from the melt with the learned potential PET-MAD, and partly relaxed in r²SCAN with the channel's inner planes held. The barriers use this stack's line-up, HSE06 edges for the channel, and dielectric-dependent PBE0 edges for the vibrating glass. The channel is two mirrored halves, whose backs are capped with hydrogen and face each other across a gap.", "check_against_measurements": {"summary": "Barriers for holes were compared with 18 photoemission values from three groups, mostly of simple oxides on GaN. A change of insulator within one group's values was 0.63 eV off, against 1.03 eV for predicting no change, but among the metal oxides alone it was hardly better than predicting no change. Barriers for electrons failed the same check (1.6 eV off, no better than no change), and oxynitrides, the interface's own dipole and the other properties are unchecked.", "properties": {"barrier for holes": {"bar": "missed, with an error in a change of 0.63 eV, where 0.5 was allowed and predicting no change gives 1.03", "least_change_taken_as_resolved": "0.65 eV"}}, "failed": {"barrier for electrons": "an error in a change of 1.63 eV, against a bar of 0.50 and 1.60 for predicting no change"}}, "caveats": ["The hybrid's gaps of these glasses can miss those of real films by about 2 eV either way. Silica's is 9.9 eV against a measured 8.9 (Afanas'ev and Stesmans, 2000), and MgO's barriers on GaN are 2.3 eV for holes and 0.1 for electrons, against a measured 1.2 and 2.8 (Supardan and colleagues, 2019)."], "caution": "Some of these results are doubtful; see the notes after them.", "quench_ps": 13.8, "barriers_ev": {"electrons": -0.192, "holes": 2.578}, "r2scan_gap_at_one_k_point_ev": 1.343, "largest_force_left_ev_angstrom": 0.139, "structure_from_learned_potential": {"lattice_angstrom": [[9.228, 5.328, 0.0], [-9.228, 5.328, 0.0], [0.0, 0.0, 44.914]], "sites_fractional": [["Si", 0.9998, 0.5054, 0.6093], ["Si", 0.1694, 0.8374, 0.6098], ["Si", 0.0047, 0.0094, 0.6112], ["Si", 0.1657, 0.3438, 0.6105], ["Si", 0.3341, 0.6727, 0.6117], ["Si", 0.3329, 0.1714, 0.6106], ["Si", 0.503, 0.5003, 0.6104], ["Si", 0.6687, 0.8333, 0.6107], ["Si", 0.5064, 0.0011, 0.6103], ["Si", 0.6611, 0.3274, 0.6094], ["Si", 0.8351, 0.6683, 0.6085], ["Si", 0.8382, 0.1761, 0.6114], ["C", 0.1679, 0.6705, 0.5961], ["C", 0.3375, 0.0046, 0.5971], ["C", 0.1683, 0.1748, 0.5967], ["C", 0.3363, 0.5056, 0.5973], ["C", 0.5023, 0.834, 0.5965], ["C", 0.4986, 0.3337, 0.5956], ["C", 0.6679, 0.6682, 0.5958], ["C", 0.835, 0.0048, 0.5977], ["C", 0.6697, 0.167, 0.5957], ["C", 0.8304, 0.4986, 0.5959], ["C", 0.0029, 0.8396, 0.5965], ["C", 0.0003, 0.339, 0.5957], ["Si", 0.1671, 0.6672, 0.5542], ["Si", 0.3343, 0.001, 0.5545], ["Si", 0.1669, 0.1683, 0.5545], ["Si", 0.3339, 0.5011, 0.5547], ["Si", 0.5003, 0.8331, 0.5544], ["Si", 0.4994, 0.3333, 0.554], ["Si", 0.6664, 0.6669, 0.554], ["Si", 0.8334, 0.0009, 0.5549], ["Si", 0.6674, 0.1664, 0.5541], ["Si", 0.8326, 0.4993, 0.554], ["Si", 0.0006, 0.8348, 0.5543], ["Si", 0.9997, 0.3339, 0.554], ["C", 0.1667, 0.5, 0.5402], ["C", 0.3333, 0.8333, 0.5402], ["C", 0.1667, 1.0, 0.5402], ["C", 0.3333, 0.3333, 0.5402], ["C", 0.5, 0.6667, 0.5402], ["C", 0.5, 0.1667, 0.5402], ["C", 0.6667, 0.5, 0.5402], ["C", 0.8333, 0.8333, 0.5402], ["C", 0.6667, 1.0, 0.5402], ["C", 0.8333, 0.3333, 0.5402], ["C", 0.0, 0.6667, 0.5402], ["C", 0.0, 0.1667, 0.5402], ["Si", 0.1667, 0.5, 0.498], ["Si", 0.3333, 0.8333, 0.498], ["Si", 0.1667, 1.0, 0.498], ["Si", 0.3333, 0.3333, 0.498], ["Si", 0.5, 0.6667, 0.498], ["Si", 0.5, 0.1667, 0.498], ["Si", 0.6667, 0.5, 0.498], ["Si", 0.8333, 0.8333, 0.498], ["Si", 0.6667, 1.0, 0.498], ["Si", 0.8333, 0.3333, 0.498], ["Si", 0.0, 0.6667, 0.498], ["Si", 0.0, 0.1667, 0.498], ["C", 0.1667, 0.6667, 0.484], ["C", 0.3333, 0.0, 0.484], ["C", 0.1667, 0.1667, 0.484], ["C", 0.3333, 0.5, 0.484], ["C", 0.5, 0.8333, 0.484], ["C", 0.5, 0.3333, 0.484], ["C", 0.6667, 0.6667, 0.484], ["C", 0.8333, 0.0, 0.484], ["C", 0.6667, 0.1667, 0.484], ["C", 0.8333, 0.5, 0.484], ["C", 0.0, 0.8333, 0.484], ["C", 0.0, 0.3333, 0.484], ["Si", 0.1667, 0.6667, 0.442], ["Si", 0.3333, 0.0, 0.442], ["Si", 0.1667, 0.1667, 0.442], ["Si", 0.3333, 0.5, 0.442], ["Si", 0.5, 0.8333, 0.442], ["Si", 0.5, 0.3333, 0.442], ["Si", 0.6667, 0.6667, 0.442], ["Si", 0.8333, 0.0, 0.442], ["Si", 0.6667, 0.1667, 0.442], ["Si", 0.8333, 0.5, 0.442], ["Si", 0.0, 0.8333, 0.442], ["Si", 0.0, 0.3333, 0.442], ["C", 1.0, 0.5, 0.4281], ["C", 0.1667, 0.8333, 0.4281], ["C", 0.0, 0.0, 0.4281], ["C", 0.1667, 0.3333, 0.4281], ["C", 0.3333, 0.6667, 0.4281], ["C", 0.3333, 0.1667, 0.4281], ["C", 0.5, 0.5, 0.4281], ["C", 0.6667, 0.8333, 0.4281], ["C", 0.5, 1.0, 0.4281], ["C", 0.6667, 0.3333, 0.4281], ["C", 0.8333, 0.6667, 0.4281], ["C", 0.8333, 0.1667, 0.4281], ["Si", 1.0, 0.5, 0.3859], ["Si", 0.1667, 0.8333, 0.3859], ["Si", 0.0, 0.0, 0.3859], ["Si", 0.1667, 0.3333, 0.3859], ["Si", 0.3333, 0.6667, 0.3859], ["Si", 0.3333, 0.1667, 0.3859], ["Si", 0.5, 0.5, 0.3859], ["Si", 0.6667, 0.8333, 0.3859], ["Si", 0.5, 1.0, 0.3859], ["Si", 0.6667, 0.3333, 0.3859], ["Si", 0.8333, 0.6667, 0.3859], ["Si", 0.8333, 0.1667, 0.3859], ["C", 0.1667, 0.6667, 0.3719], ["C", 0.3333, 0.0, 0.3719], ["C", 0.1667, 0.1667, 0.3719], ["C", 0.3333, 0.5, 0.3719], ["C", 0.5, 0.8333, 0.3719], ["C", 0.5, 0.3333, 0.3719], ["C", 0.6667, 0.6667, 0.3719], ["C", 0.8333, 0.0, 0.3719], ["C", 0.6667, 0.1667, 0.3719], ["C", 0.8333, 0.5, 0.3719], ["C", 0.0, 0.8333, 0.3719], ["C", 0.0, 0.3333, 0.3719], ["H", 0.1667, 0.6667, 0.348], ["H", 0.3333, 0.0, 0.348], ["H", 0.1667, 0.1667, 0.348], ["H", 0.3333, 0.5, 0.348], ["H", 0.5, 0.8333, 0.348], ["H", 0.5, 0.3333, 0.348], ["H", 0.6667, 0.6667, 0.348], ["H", 0.8333, 0.0, 0.348], ["H", 0.6667, 0.1667, 0.348], ["H", 0.8333, 0.5, 0.348], ["H", 0.0, 0.8333, 0.348], ["H", 0.0, 0.3333, 0.348], ["Si", 0.0005, 0.5006, 0.9997], ["Si", 0.1659, 0.8344, 0.9999], ["Si", 0.9994, 0.9964, 0.9992], ["Si", 0.1665, 0.3294, 0.9981], ["Si", 0.3335, 0.666, 0.999], ["Si", 0.3351, 0.1678, 0.9989], ["Si", 0.498, 0.4926, 0.0007], ["Si", 0.6671, 0.8266, 0.9982], ["Si", 0.5052, 0.005, 0.9978], ["Si", 0.67, 0.3362, 0.999], ["Si", 0.8373, 0.6668, 0.0021], ["Si", 0.8342, 0.1652, 0.999], ["C", 0.1676, 0.6668, 0.0134], ["C", 0.3357, 0.0005, 0.0123], ["C", 0.1668, 0.1652, 0.0133], ["C", 0.332, 0.4979, 0.013], ["C", 0.502, 0.834, 0.0121], ["C", 0.5014, 0.3302, 0.0145], ["C", 0.6661, 0.6627, 0.0138], ["C", 0.8314, 0.9965, 0.0129], ["C", 0.6692, 0.1684, 0.0132], ["C", 0.8357, 0.4994, 0.0146], ["C", 0.0015, 0.834, 0.0151], ["C", 0.0016, 0.3332, 0.0127], ["Si", 0.1668, 0.6666, 0.0558], ["Si", 0.334, 0.0003, 0.0553], ["Si", 0.1668, 0.1666, 0.0555], ["Si", 0.3326, 0.4994, 0.0556], ["Si", 0.5007, 0.8338, 0.0551], ["Si", 0.5002, 0.3325, 0.0561], ["Si", 0.6664, 0.6663, 0.056], ["Si", 0.8325, 0.9992, 0.0554], ["Si", 0.6669, 0.1668, 0.0555], ["Si", 0.8337, 0.4995, 0.0563], ["Si", 0.0006, 0.8339, 0.0564], ["Si", 0.0004, 0.3334, 0.0554], ["C", 0.1667, 0.5, 0.07], ["C", 0.3333, 0.8333, 0.07], ["C", 0.1667, 1.0, 0.07], ["C", 0.3333, 0.3333, 0.07], ["C", 0.5, 0.6667, 0.07], ["C", 0.5, 0.1667, 0.07], ["C", 0.6667, 0.5, 0.07], ["C", 0.8333, 0.8333, 0.07], ["C", 0.6667, 1.0, 0.07], ["C", 0.8333, 0.3333, 0.07], ["C", 0.0, 0.6667, 0.07], ["C", 0.0, 0.1667, 0.07], ["Si", 0.1667, 0.5, 0.1121], ["Si", 0.3333, 0.8333, 0.1121], ["Si", 0.1667, 1.0, 0.1121], ["Si", 0.3333, 0.3333, 0.1121], ["Si", 0.5, 0.6667, 0.1121], ["Si", 0.5, 0.1667, 0.1121], ["Si", 0.6667, 0.5, 0.1121], ["Si", 0.8333, 0.8333, 0.1121], ["Si", 0.6667, 1.0, 0.1121], ["Si", 0.8333, 0.3333, 0.1121], ["Si", 0.0, 0.6667, 0.1121], ["Si", 0.0, 0.1667, 0.1121], ["C", 0.1667, 0.6667, 0.1262], ["C", 0.3333, 0.0, 0.1262], ["C", 0.1667, 0.1667, 0.1262], ["C", 0.3333, 0.5, 0.1262], ["C", 0.5, 0.8333, 0.1262], ["C", 0.5, 0.3333, 0.1262], ["C", 0.6667, 0.6667, 0.1262], ["C", 0.8333, 0.0, 0.1262], ["C", 0.6667, 0.1667, 0.1262], ["C", 0.8333, 0.5, 0.1262], ["C", 0.0, 0.8333, 0.1262], ["C", 0.0, 0.3333, 0.1262], ["Si", 0.1667, 0.6667, 0.1682], ["Si", 0.3333, 0.0, 0.1682], ["Si", 0.1667, 0.1667, 0.1682], ["Si", 0.3333, 0.5, 0.1682], ["Si", 0.5, 0.8333, 0.1682], ["Si", 0.5, 0.3333, 0.1682], ["Si", 0.6667, 0.6667, 0.1682], ["Si", 0.8333, 0.0, 0.1682], ["Si", 0.6667, 0.1667, 0.1682], ["Si", 0.8333, 0.5, 0.1682], ["Si", 0.0, 0.8333, 0.1682], ["Si", 0.0, 0.3333, 0.1682], ["C", 1.0, 0.5, 0.1821], ["C", 0.1667, 0.8333, 0.1821], ["C", 0.0, 0.0, 0.1821], ["C", 0.1667, 0.3333, 0.1821], ["C", 0.3333, 0.6667, 0.1821], ["C", 0.3333, 0.1667, 0.1821], ["C", 0.5, 0.5, 0.1821], ["C", 0.6667, 0.8333, 0.1821], ["C", 0.5, 1.0, 0.1821], ["C", 0.6667, 0.3333, 0.1821], ["C", 0.8333, 0.6667, 0.1821], ["C", 0.8333, 0.1667, 0.1821], ["Si", 1.0, 0.5, 0.2242], ["Si", 0.1667, 0.8333, 0.2242], ["Si", 0.0, 0.0, 0.2242], ["Si", 0.1667, 0.3333, 0.2242], ["Si", 0.3333, 0.6667, 0.2242], ["Si", 0.3333, 0.1667, 0.2242], ["Si", 0.5, 0.5, 0.2242], ["Si", 0.6667, 0.8333, 0.2242], ["Si", 0.5, 1.0, 0.2242], ["Si", 0.6667, 0.3333, 0.2242], ["Si", 0.8333, 0.6667, 0.2242], ["Si", 0.8333, 0.1667, 0.2242], ["C", 0.1667, 0.6667, 0.2383], ["C", 0.3333, 0.0, 0.2383], ["C", 0.1667, 0.1667, 0.2383], ["C", 0.3333, 0.5, 0.2383], ["C", 0.5, 0.8333, 0.2383], ["C", 0.5, 0.3333, 0.2383], ["C", 0.6667, 0.6667, 0.2383], ["C", 0.8333, 0.0, 0.2383], ["C", 0.6667, 0.1667, 0.2383], ["C", 0.8333, 0.5, 0.2383], ["C", 0.0, 0.8333, 0.2383], ["C", 0.0, 0.3333, 0.2383], ["H", 0.1667, 0.6667, 0.2621], ["H", 0.3333, 0.0, 0.2621], ["H", 0.1667, 0.1667, 0.2621], ["H", 0.3333, 0.5, 0.2621], ["H", 0.5, 0.8333, 0.2621], ["H", 0.5, 0.3333, 0.2621], ["H", 0.6667, 0.6667, 0.2621], ["H", 0.8333, 0.0, 0.2621], ["H", 0.6667, 0.1667, 0.2621], ["H", 0.8333, 0.5, 0.2621], ["H", 0.0, 0.8333, 0.2621], ["H", 0.0, 0.3333, 0.2621], ["O", 0.5493, 0.5546, 0.7617], ["O", 0.8599, 0.2313, 0.8212], ["O", 0.3786, 0.0623, 0.7575], ["Y", 0.1997, 0.2373, 0.6792], ["O", 0.9115, 0.9803, 0.8784], ["O", 0.6711, 0.827, 0.6476], ["O", 0.1746, 0.8382, 0.6464], ["O", 0.1469, 0.8274, 0.9635], ["O", 0.5371, 0.8018, 0.712], ["O", 0.0981, 0.8579, 0.8667], ["Y", 0.4793, 0.7839, 0.8077], ["Y", 0.9684, 0.1175, 0.7421], ["O", 0.1518, 0.5616, 0.6959], ["O", 0.324, 0.7181, 0.768], ["Y", 0.4396, 0.5814, 0.8731], ["O", 0.8724, 0.6388, 0.9106], ["Ti", 0.9743, 0.8898, 0.7953], ["Ti", 0.1803, 0.7405, 0.68], ["O", 0.3256, 0.1727, 0.6475], ["O", 0.8151, 0.2177, 0.755], ["O", 0.0303, 0.2755, 0.703], ["O", 0.3745, 0.296, 0.7951], ["Ti", 0.759, 0.054, 0.8043], ["O", 0.5772, 0.0417, 0.7968], ["Y", 0.9048, 0.8372, 0.6773], ["Y", 0.9942, 0.3662, 0.8605], ["O", 0.7424, 0.3126, 0.8788], ["O", 0.9516, 0.0668, 0.7933], ["O", 0.0903, 0.8024, 0.7832], ["Y", 0.8631, 0.7329, 0.8687], ["O", 0.0031, 0.5135, 0.9618], ["O", 0.3857, 0.4975, 0.9172], ["Y", 0.4256, 0.3305, 0.7436], ["O", 0.151, 0.6849, 0.9156], ["O", 0.3415, 0.1826, 0.9625], ["Y", 0.2113, 0.5082, 0.7409], ["O", 0.6942, 0.6564, 0.6968], ["O", 0.453, 0.5902, 0.8244], ["O", 0.0364, 0.7548, 0.6996], ["Y", 0.7416, 0.2486, 0.9289], ["O", 0.5478, 0.3043, 0.7057], ["Ti", 0.0133, 0.6763, 0.9412], ["O", 0.0451, 0.5233, 0.7684], ["Y", 0.2393, 0.7599, 0.8712], ["O", 0.0129, 0.5511, 0.8262], ["Y", 0.589, 0.5108, 0.808], ["Y", 0.4232, 0.1187, 0.8081], ["Y", 0.1638, 0.9154, 0.7375], ["O", 0.6313, 0.3308, 0.8214], ["O", 0.3335, 0.6835, 0.6481], ["Y", 0.1777, 0.4946, 0.9288], ["O", 0.4065, 0.1627, 0.8574], ["O", 0.9925, 0.9903, 0.9634], ["Ti", 0.7204, 0.282, 0.7291], ["O", 0.8379, 0.6643, 0.6446], ["O", 0.8481, 0.6675, 0.9657], ["Y", 0.1702, 0.0884, 0.8666], ["O", 0.3436, 0.4348, 0.7086], ["O", 0.9738, 0.3138, 0.9084], ["O", 0.8303, 0.7421, 0.8153], ["O", 0.6831, 0.3495, 0.9629], ["O", 0.6152, 0.0996, 0.7097], ["Y", 0.452, 0.1105, 0.677], ["Ti", 0.1396, 0.6725, 0.7966], ["Y", 0.5077, 0.8424, 0.9358], ["O", 0.8499, 0.1966, 0.6484], ["O", 0.1448, 0.2727, 0.8395], ["O", 0.5246, 0.3443, 0.9093], ["O", 0.8414, 0.1705, 0.9625], ["O", 0.6368, 0.3024, 0.6451], ["O", 0.6901, 0.9297, 0.8364], ["O", 0.1517, 0.3597, 0.6469], ["Ti", 0.589, 0.3286, 0.8677], ["O", 0.1769, 0.1084, 0.7188], ["Ti", 0.173, 0.2266, 0.803], ["O", 0.2086, 0.539, 0.8737], ["Ti", 0.3662, 0.3141, 0.9331], ["O", 0.677, 0.3725, 0.7584], ["O", 0.5123, 0.4958, 0.6467], ["Y", 0.4691, 0.6287, 0.6783], ["O", 0.8427, 0.9645, 0.7063], ["Y", 0.6695, 0.6044, 0.9347], ["O", 0.5239, 0.0018, 0.6467], ["O", 0.6713, 0.7417, 0.8934], ["Ti", 0.9986, 0.3879, 0.6763], ["Y", 0.6916, 0.7557, 0.7391], ["O", 0.6674, 0.8973, 0.772], ["O", 0.5204, 0.0159, 0.9609], ["Y", 0.8345, 0.3815, 0.7934], ["Y", 0.4953, 0.9358, 0.7456], ["O", 0.1641, 0.3228, 0.961], ["O", 0.9382, 0.8831, 0.7546], ["O", 0.7151, 0.0292, 0.9101], ["O", 0.9993, 0.5115, 0.6459], ["O", 0.2953, 0.7995, 0.8229], ["O", 0.4931, 0.4731, 0.9645], ["O", 0.4696, 0.8091, 0.8834], ["O", 0.0152, 0.0242, 0.6477], ["O", 0.3164, 0.8896, 0.7031], ["Y", 0.9784, 0.121, 0.9307], ["Y", 0.7061, 0.4805, 0.6756], ["O", 0.6275, 0.5173, 0.8593], ["O", 0.6575, 0.8006, 0.9611], ["O", 0.3319, 0.6678, 0.9622], ["O", 0.1656, 0.3077, 0.7653], ["Y", 0.7029, 0.0047, 0.6777], ["Ti", 0.7138, 0.9223, 0.8792], ["O", 0.8452, 0.3921, 0.6984], ["O", 0.1599, 0.0441, 0.8129], ["O", 0.2024, 0.1982, 0.9092]]}, "structure_after_r2scan": {"lattice_angstrom": [[9.228, 5.328, 0.0], [-9.228, 5.328, 0.0], [0.0, 0.0, 44.914]], "sites_fractional": [["Si", 0.0006, 0.5057, 0.6099], ["Si", 0.1698, 0.8364, 0.6104], ["Si", 0.0005, 0.005, 0.6118], ["Si", 0.1656, 0.3427, 0.6107], ["Si", 0.333, 0.671, 0.6119], ["Si", 0.3325, 0.1689, 0.6109], ["Si", 0.5012, 0.4984, 0.6106], ["Si", 0.6678, 0.8325, 0.6114], ["Si", 0.5074, 0.0003, 0.6101], ["Si", 0.6596, 0.3251, 0.6094], ["Si", 0.832, 0.6641, 0.6096], ["Si", 0.8386, 0.1782, 0.6095], ["C", 0.1676, 0.6701, 0.5963], ["C", 0.3375, 0.0032, 0.5974], ["C", 0.1662, 0.1716, 0.5976], ["C", 0.3355, 0.5043, 0.5974], ["C", 0.5015, 0.8323, 0.5968], ["C", 0.4975, 0.3324, 0.5957], ["C", 0.6671, 0.6672, 0.5965], ["C", 0.8337, 0.0038, 0.5977], ["C", 0.6685, 0.1663, 0.5951], ["C", 0.8303, 0.497, 0.5965], ["C", 0.001, 0.8363, 0.5976], ["C", 0.0026, 0.3409, 0.5954], ["Si", 0.167, 0.6671, 0.5542], ["Si", 0.3344, 0.0007, 0.5546], ["Si", 0.1665, 0.1678, 0.5547], ["Si", 0.3338, 0.5009, 0.5547], ["Si", 0.5003, 0.8327, 0.5545], ["Si", 0.4992, 0.333, 0.554], ["Si", 0.6663, 0.6667, 0.5543], ["Si", 0.8331, 0.0004, 0.5547], ["Si", 0.6669, 0.1663, 0.5537], ["Si", 0.8326, 0.4989, 0.5542], ["Si", 0.0002, 0.834, 0.5547], ["Si", 0.0005, 0.3348, 0.5538], ["C", 0.1667, 0.5, 0.5402], ["C", 0.3333, 0.8333, 0.5402], ["C", 0.1667, 1.0, 0.5402], ["C", 0.3333, 0.3333, 0.5402], ["C", 0.5, 0.6667, 0.5402], ["C", 0.5, 0.1667, 0.5402], ["C", 0.6667, 0.5, 0.5402], ["C", 0.8333, 0.8333, 0.5402], ["C", 0.6667, 1.0, 0.5402], ["C", 0.8333, 0.3333, 0.5402], ["C", 0.0, 0.6667, 0.5402], ["C", 0.0, 0.1667, 0.5402], ["Si", 0.1667, 0.5, 0.498], ["Si", 0.3333, 0.8333, 0.498], ["Si", 0.1667, 1.0, 0.498], ["Si", 0.3333, 0.3333, 0.498], ["Si", 0.5, 0.6667, 0.498], ["Si", 0.5, 0.1667, 0.498], ["Si", 0.6667, 0.5, 0.498], ["Si", 0.8333, 0.8333, 0.498], ["Si", 0.6667, 1.0, 0.498], ["Si", 0.8333, 0.3333, 0.498], ["Si", 0.0, 0.6667, 0.498], ["Si", 0.0, 0.1667, 0.498], ["C", 0.1667, 0.6667, 0.484], ["C", 0.3333, 0.0, 0.484], ["C", 0.1667, 0.1667, 0.484], ["C", 0.3333, 0.5, 0.484], ["C", 0.5, 0.8333, 0.484], ["C", 0.5, 0.3333, 0.484], ["C", 0.6667, 0.6667, 0.484], ["C", 0.8333, 0.0, 0.484], ["C", 0.6667, 0.1667, 0.484], ["C", 0.8333, 0.5, 0.484], ["C", 0.0, 0.8333, 0.484], ["C", 0.0, 0.3333, 0.484], ["Si", 0.1667, 0.6667, 0.442], ["Si", 0.3333, 0.0, 0.442], ["Si", 0.1667, 0.1667, 0.442], ["Si", 0.3333, 0.5, 0.442], ["Si", 0.5, 0.8333, 0.442], ["Si", 0.5, 0.3333, 0.442], ["Si", 0.6667, 0.6667, 0.442], ["Si", 0.8333, 0.0, 0.442], ["Si", 0.6667, 0.1667, 0.442], ["Si", 0.8333, 0.5, 0.442], ["Si", 0.0, 0.8333, 0.442], ["Si", 0.0, 0.3333, 0.442], ["C", 1.0, 0.5, 0.4281], ["C", 0.1667, 0.8333, 0.4281], ["C", 0.0, 0.0, 0.4281], ["C", 0.1667, 0.3333, 0.4281], ["C", 0.3333, 0.6667, 0.4281], ["C", 0.3333, 0.1667, 0.4281], ["C", 0.5, 0.5, 0.4281], ["C", 0.6667, 0.8333, 0.4281], ["C", 0.5, 1.0, 0.4281], ["C", 0.6667, 0.3333, 0.4281], ["C", 0.8333, 0.6667, 0.4281], ["C", 0.8333, 0.1667, 0.4281], ["Si", 1.0, 0.5, 0.3859], ["Si", 0.1667, 0.8333, 0.3859], ["Si", 0.0, 0.0, 0.3859], ["Si", 0.1667, 0.3333, 0.3859], ["Si", 0.3333, 0.6667, 0.3859], ["Si", 0.3333, 0.1667, 0.3859], ["Si", 0.5, 0.5, 0.3859], ["Si", 0.6667, 0.8333, 0.3859], ["Si", 0.5, 1.0, 0.3859], ["Si", 0.6667, 0.3333, 0.3859], ["Si", 0.8333, 0.6667, 0.3859], ["Si", 0.8333, 0.1667, 0.3859], ["C", 0.1667, 0.6667, 0.3719], ["C", 0.3333, 0.0, 0.3719], ["C", 0.1667, 0.1667, 0.3719], ["C", 0.3333, 0.5, 0.3719], ["C", 0.5, 0.8333, 0.3719], ["C", 0.5, 0.3333, 0.3719], ["C", 0.6667, 0.6667, 0.3719], ["C", 0.8333, 0.0, 0.3719], ["C", 0.6667, 0.1667, 0.3719], ["C", 0.8333, 0.5, 0.3719], ["C", 0.0, 0.8333, 0.3719], ["C", 0.0, 0.3333, 0.3719], ["H", 0.1667, 0.6667, 0.348], ["H", 0.3333, 0.0, 0.348], ["H", 0.1667, 0.1667, 0.348], ["H", 0.3333, 0.5, 0.348], ["H", 0.5, 0.8333, 0.348], ["H", 0.5, 0.3333, 0.348], ["H", 0.6667, 0.6667, 0.348], ["H", 0.8333, 0.0, 0.348], ["H", 0.6667, 0.1667, 0.348], ["H", 0.8333, 0.5, 0.348], ["H", 0.0, 0.8333, 0.348], ["H", 0.0, 0.3333, 0.348], ["Si", 0.9985, 0.5, 0.0], ["Si", 0.1633, 0.8322, 0.0005], ["Si", 0.9977, 0.9954, 0.9995], ["Si", 0.1647, 0.3283, 0.9985], ["Si", 0.3301, 0.6635, 0.9999], ["Si", 0.3329, 0.1668, 0.999], ["Si", 0.4962, 0.4915, 0.0012], ["Si", 0.6642, 0.8255, 0.9985], ["Si", 0.5023, 0.001, 0.9981], ["Si", 0.6676, 0.3337, 0.9992], ["Si", 0.8351, 0.6653, 0.002], ["Si", 0.8317, 0.1632, 0.999], ["C", 0.1652, 0.6655, 0.0139], ["C", 0.3337, 0.9992, 0.0122], ["C", 0.1652, 0.164, 0.0134], ["C", 0.3305, 0.4964, 0.0134], ["C", 0.4994, 0.8315, 0.0126], ["C", 0.4996, 0.3287, 0.0145], ["C", 0.6647, 0.6618, 0.0137], ["C", 0.8298, 0.9955, 0.013], ["C", 0.6668, 0.1659, 0.0131], ["C", 0.8334, 0.4981, 0.0145], ["C", 0.9993, 0.8326, 0.0151], ["C", 0.9994, 0.3321, 0.0125], ["Si", 0.1662, 0.6663, 0.056], ["Si", 0.3337, 0.0002, 0.0553], ["Si", 0.1665, 0.1664, 0.0555], ["Si", 0.3323, 0.4989, 0.0557], ["Si", 0.5003, 0.8334, 0.0553], ["Si", 0.4999, 0.332, 0.0561], ["Si", 0.6662, 0.666, 0.056], ["Si", 0.8321, 0.9989, 0.0554], ["Si", 0.6665, 0.1664, 0.0555], ["Si", 0.8333, 0.4993, 0.0562], ["Si", 1.0, 0.8335, 0.0564], ["Si", 1.0, 0.3332, 0.0554], ["C", 0.1667, 0.5, 0.07], ["C", 0.3333, 0.8333, 0.07], ["C", 0.1667, 1.0, 0.07], ["C", 0.3333, 0.3333, 0.07], ["C", 0.5, 0.6667, 0.07], ["C", 0.5, 0.1667, 0.07], ["C", 0.6667, 0.5, 0.07], ["C", 0.8333, 0.8333, 0.07], ["C", 0.6667, 1.0, 0.07], ["C", 0.8333, 0.3333, 0.07], ["C", 0.0, 0.6667, 0.07], ["C", 0.0, 0.1667, 0.07], ["Si", 0.1667, 0.5, 0.1121], ["Si", 0.3333, 0.8333, 0.1121], ["Si", 0.1667, 1.0, 0.1121], ["Si", 0.3333, 0.3333, 0.1121], ["Si", 0.5, 0.6667, 0.1121], ["Si", 0.5, 0.1667, 0.1121], ["Si", 0.6667, 0.5, 0.1121], ["Si", 0.8333, 0.8333, 0.1121], ["Si", 0.6667, 1.0, 0.1121], ["Si", 0.8333, 0.3333, 0.1121], ["Si", 0.0, 0.6667, 0.1121], ["Si", 0.0, 0.1667, 0.1121], ["C", 0.1667, 0.6667, 0.1262], ["C", 0.3333, 0.0, 0.1262], ["C", 0.1667, 0.1667, 0.1262], ["C", 0.3333, 0.5, 0.1262], ["C", 0.5, 0.8333, 0.1262], ["C", 0.5, 0.3333, 0.1262], ["C", 0.6667, 0.6667, 0.1262], ["C", 0.8333, 0.0, 0.1262], ["C", 0.6667, 0.1667, 0.1262], ["C", 0.8333, 0.5, 0.1262], ["C", 0.0, 0.8333, 0.1262], ["C", 0.0, 0.3333, 0.1262], ["Si", 0.1667, 0.6667, 0.1682], ["Si", 0.3333, 0.0, 0.1682], ["Si", 0.1667, 0.1667, 0.1682], ["Si", 0.3333, 0.5, 0.1682], ["Si", 0.5, 0.8333, 0.1682], ["Si", 0.5, 0.3333, 0.1682], ["Si", 0.6667, 0.6667, 0.1682], ["Si", 0.8333, 0.0, 0.1682], ["Si", 0.6667, 0.1667, 0.1682], ["Si", 0.8333, 0.5, 0.1682], ["Si", 0.0, 0.8333, 0.1682], ["Si", 0.0, 0.3333, 0.1682], ["C", 1.0, 0.5, 0.1821], ["C", 0.1667, 0.8333, 0.1821], ["C", 0.0, 0.0, 0.1821], ["C", 0.1667, 0.3333, 0.1821], ["C", 0.3333, 0.6667, 0.1821], ["C", 0.3333, 0.1667, 0.1821], ["C", 0.5, 0.5, 0.1821], ["C", 0.6667, 0.8333, 0.1821], ["C", 0.5, 1.0, 0.1821], ["C", 0.6667, 0.3333, 0.1821], ["C", 0.8333, 0.6667, 0.1821], ["C", 0.8333, 0.1667, 0.1821], ["Si", 1.0, 0.5, 0.2242], ["Si", 0.1667, 0.8333, 0.2242], ["Si", 0.0, 0.0, 0.2242], ["Si", 0.1667, 0.3333, 0.2242], ["Si", 0.3333, 0.6667, 0.2242], ["Si", 0.3333, 0.1667, 0.2242], ["Si", 0.5, 0.5, 0.2242], ["Si", 0.6667, 0.8333, 0.2242], ["Si", 0.5, 1.0, 0.2242], ["Si", 0.6667, 0.3333, 0.2242], ["Si", 0.8333, 0.6667, 0.2242], ["Si", 0.8333, 0.1667, 0.2242], ["C", 0.1667, 0.6667, 0.2383], ["C", 0.3333, 0.0, 0.2383], ["C", 0.1667, 0.1667, 0.2383], ["C", 0.3333, 0.5, 0.2383], ["C", 0.5, 0.8333, 0.2383], ["C", 0.5, 0.3333, 0.2383], ["C", 0.6667, 0.6667, 0.2383], ["C", 0.8333, 0.0, 0.2383], ["C", 0.6667, 0.1667, 0.2383], ["C", 0.8333, 0.5, 0.2383], ["C", 0.0, 0.8333, 0.2383], ["C", 0.0, 0.3333, 0.2383], ["H", 0.1667, 0.6667, 0.2621], ["H", 0.3333, 0.0, 0.2621], ["H", 0.1667, 0.1667, 0.2621], ["H", 0.3333, 0.5, 0.2621], ["H", 0.5, 0.8333, 0.2621], ["H", 0.5, 0.3333, 0.2621], ["H", 0.6667, 0.6667, 0.2621], ["H", 0.8333, 0.0, 0.2621], ["H", 0.6667, 0.1667, 0.2621], ["H", 0.8333, 0.5, 0.2621], ["H", 0.0, 0.8333, 0.2621], ["H", 0.0, 0.3333, 0.2621], ["O", 0.5021, 0.5218, 0.761], ["O", 0.8585, 0.2333, 0.8191], ["O", 0.3597, 0.0431, 0.7577], ["Y", 0.1821, 0.2145, 0.6772], ["O", 0.9007, 0.9762, 0.8804], ["O", 0.674, 0.8299, 0.6487], ["O", 0.1805, 0.8387, 0.6473], ["O", 0.1429, 0.8228, 0.9641], ["O", 0.4653, 0.7233, 0.7223], ["O", 0.0807, 0.8485, 0.8673], ["Y", 0.4772, 0.7975, 0.8171], ["Y", 0.9549, 0.1016, 0.7405], ["O", 0.1434, 0.5407, 0.6979], ["O", 0.3243, 0.72, 0.7751], ["Y", 0.4271, 0.5631, 0.8728], ["O", 0.8686, 0.6382, 0.91], ["Ti", 0.9599, 0.8738, 0.794], ["Ti", 0.1604, 0.7172, 0.679], ["O", 0.3226, 0.1637, 0.6479], ["O", 0.8019, 0.2036, 0.7557], ["O", 0.989, 0.2286, 0.6976], ["O", 0.3593, 0.2732, 0.7959], ["Ti", 0.7563, 0.0546, 0.8015], ["O", 0.5691, 0.0354, 0.7973], ["Y", 0.8766, 0.8203, 0.6781], ["Y", 0.9863, 0.3484, 0.8609], ["O", 0.7282, 0.3027, 0.8793], ["O", 0.9439, 0.0575, 0.7916], ["O", 0.0728, 0.7841, 0.7821], ["Y", 0.8473, 0.726, 0.8684], ["O", 0.0016, 0.515, 0.9621], ["O", 0.3832, 0.5102, 0.919], ["Y", 0.3939, 0.2943, 0.7431], ["O", 0.1545, 0.6881, 0.9156], ["O", 0.337, 0.1824, 0.9624], ["Y", 0.2563, 0.5233, 0.7445], ["O", 0.6705, 0.6388, 0.6981], ["O", 0.44, 0.5845, 0.8238], ["O", 0.0169, 0.7336, 0.6982], ["Y", 0.7279, 0.2347, 0.9293], ["O", 0.5325, 0.276, 0.7065], ["Ti", 0.0112, 0.6763, 0.9412], ["O", 0.0579, 0.516, 0.7709], ["Y", 0.2046, 0.7318, 0.8681], ["O", 0.0313, 0.5607, 0.8297], ["Y", 0.5634, 0.4918, 0.807], ["Y", 0.4018, 0.0927, 0.8093], ["Y", 0.1452, 0.8912, 0.7363], ["O", 0.6242, 0.3238, 0.8219], ["O", 0.3287, 0.6777, 0.6484], ["Y", 0.1672, 0.4889, 0.9291], ["O", 0.3944, 0.1589, 0.8576], ["O", 0.9917, 0.9892, 0.9637], ["Ti", 0.7043, 0.2653, 0.7282], ["O", 0.8267, 0.6515, 0.6459], ["O", 0.8448, 0.6647, 0.9654], ["Y", 0.1572, 0.0791, 0.8672], ["O", 0.3247, 0.4052, 0.7074], ["O", 0.9595, 0.3031, 0.9089], ["O", 0.8146, 0.7276, 0.8138], ["O", 0.6791, 0.3437, 0.963], ["O", 0.6029, 0.0738, 0.7098], ["Y", 0.4325, 0.0797, 0.6769], ["Ti", 0.145, 0.6735, 0.7968], ["Y", 0.4937, 0.8267, 0.9361], ["O", 0.854, 0.2086, 0.6459], ["O", 0.1349, 0.2594, 0.8391], ["O", 0.5134, 0.3498, 0.9094], ["O", 0.8359, 0.1644, 0.9624], ["O", 0.6332, 0.2957, 0.645], ["O", 0.7048, 0.9421, 0.8355], ["O", 0.1537, 0.3585, 0.6474], ["Ti", 0.5807, 0.3212, 0.8656], ["O", 0.1567, 0.0852, 0.7179], ["Ti", 0.1583, 0.2088, 0.8022], ["O", 0.1951, 0.5194, 0.8758], ["Ti", 0.359, 0.3166, 0.9339], ["O", 0.6764, 0.3688, 0.7574], ["O", 0.5061, 0.4897, 0.6471], ["Y", 0.447, 0.6087, 0.679], ["O", 0.8005, 0.935, 0.7087], ["Y", 0.664, 0.599, 0.9346], ["O", 0.5292, 0.9999, 0.6466], ["O", 0.6585, 0.735, 0.8936], ["Ti", 0.9964, 0.3815, 0.6765], ["Y", 0.6635, 0.7294, 0.7412], ["O", 0.6582, 0.8862, 0.7731], ["O", 0.5159, 0.0046, 0.9612], ["Y", 0.835, 0.3829, 0.7916], ["Y", 0.4849, 0.9191, 0.7479], ["O", 0.1619, 0.3215, 0.9613], ["O", 0.9221, 0.8653, 0.7535], ["O", 0.6848, 0.0136, 0.9086], ["O", 0.0069, 0.5177, 0.6471], ["O", 0.2908, 0.8297, 0.8236], ["O", 0.4904, 0.4719, 0.965], ["O", 0.4627, 0.7935, 0.8718], ["O", 0.0005, 0.0121, 0.6489], ["O", 0.2973, 0.8629, 0.7036], ["Y", 0.9727, 0.1149, 0.931], ["Y", 0.6831, 0.4628, 0.676], ["O", 0.6137, 0.5099, 0.8584], ["O", 0.6507, 0.7995, 0.9615], ["O", 0.323, 0.6622, 0.9634], ["O", 0.1628, 0.2915, 0.7638], ["Y", 0.7256, 0.0298, 0.675], ["Ti", 0.6995, 0.9143, 0.8783], ["O", 0.8317, 0.3741, 0.6983], ["O", 0.1411, 0.0259, 0.8131], ["O", 0.1958, 0.202, 0.9088]]}, "definitions": "The barrier for holes is the channel's valence edge less the insulator's, and that for electrons is the insulator's conduction edge less the channel's. By our own rule, the glass's valence edge passes over one filled level for every 20 anions, which in oxides usually puts it 0.2 to 0.7 eV under the highest, and with nitrogen can put it further. Its conduction edge passes over up to as many empty levels that are spread over fewer than ten atoms.", "notes_on_the_results": {"known_limit": "Against 12 measured cases on GaN and SiC, ten of this method's conduction edges were within about 0.8 eV, as often high as low. MgO's was about 3 eV too low, and that of an oxide of Al and Ti 1.5 eV too high. So a change in the barrier for electrons between insulators was no better than predicting none. "}, "run_times": ["r²SCAN and HSE06 on the channel's crystal (8 atoms): 8 s on 16 vCPUs (Intel Xeon).", "melt, quench and vibrations of the glass with PET-MAD, 6 runs (98 atoms): 1,587 to 1,662 s each on 4 vCPUs (AMD EPYC).", "r²SCAN relaxation of the glass in the DFT code, 6 runs (98 atoms): 84 to 285 s each on 16 vCPUs (AMD EPYC).", "levels of the glass in the DFT code, once with HSE06 and twice with dielectric-dependent PBE0, 6 runs (98 atoms): 215 to 351 s each on 16 vCPUs (AMD EPYC).", "melt and quench of the insulator on the channel with PET-MAD, 10 runs (278 atoms): 615 to 1,446 s each on 16 vCPUs (AMD EPYC, Intel Xeon).", "r²SCAN relaxation of the stack in the DFT code, 10 runs (374 atoms): 202 to 395 s each on 16 vCPUs (AMD EPYC)."]}